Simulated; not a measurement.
{"formula": "BaPtBr4", "space_group": "I-4m2", "property": "refractive index and optical absorption", "method": {"name": "r²SCAN+rVV10 by independent particles, moved to HSE06's gap, without excitons, local fields, phonons or spin–orbit coupling", "program": "dft", "known_error": "In our tests on 54 crystals with direct gaps over 1.2 eV, it missed the refractive index measured below the gap by 3% on average, while Abbe numbers were about a quarter too high, and absorption near the edge was often only half the measured."}, "notes": ["If p, d or f levels of Pt form a band edge, spin–orbit coupling mixes them, which can brighten a weak or forbidden transition, though not one that parity forbids, and can shrink the spread between polarisations.", "The onsets share the error of HSE06's gap. In our tests on nine compounds of Pd, Pt or Ir without moments, none an oxide, fluoride or chloride, HSE06 missed the measured gap by 0.3 eV on average, either way.", "Coordinates of k are in the reciprocal axes of the conventional cell.", "The remaining notes are on the crystal's structure and ground state.", "In our tests on compounds of Rh, Ir, Pd, Pt or Au with oxygen or a halogen, the gap in r²SCAN+rVV10 was typically 30 to 50% narrower than HSE06's, which may itself be too wide.", "With spin–orbit coupling a gap in r²SCAN+rVV10 is usually too narrow, so it needn't be nearer the real one than the gap without."], "caution": "Some of these results are doubtful; see the notes after them.", "values": {"refractive_index_at_long_wavelengths": 1.9, "electronic_permittivity": 3.61, "refractive_index_at_589_nm": 1.95, "refractive_index_at_589_nm_by_polarisation": {"across c": 2.04, "along c": 1.77}, "birefringence_at_long_wavelengths": 0.237, "birefringence_at_589_nm": 0.27, "abbe_number": 22, "onset_of_direct_absorption_at_1_per_μm_eV": 3.48, "onset_above_band_gap_eV": 0.68, "onset_of_direct_absorption_at_10_per_μm_eV": 4.77, "direct_absorption_at_589_nm_per_μm": 0, "efficiency_of_an_ideal_solar_cell_0.5_μm_thick_by_direct_absorption_percent": 1.7}, "structure": {"cell": {"a": 7.313, "c": 8.057}, "sites": [["Ba", "2a", 0, 0, 0], ["Pt", "2c", 0, 0.5, 0.25], ["Br", "8h", 0.2367, 0.7367, 0.25]], "relaxed_in": "r²SCAN+rVV10", "starting_structure": "a calculated one from the Alexandria database"}, "ground_state": {"method": "r²SCAN+rVV10", "program": "dft", "energy_above_hull_meV_per_atom": 101, "magnetic_order": "none"}, "notes_on_the_results": {"notes": ["Every transition is moved up by 1.06 eV, which makes the least direct gap 2.85 eV, as in HSE06. The band gap in HSE06 is 2.80 eV, and without phonons nothing is absorbed between the two.", "The transition across r²SCAN+rVV10's least direct gap, at the zone-boundary point k = (0.5, 0.5, 0), is forbidden or nearly so: its Kane energy 2|p|²/m is under 0.01 eV. The first transition at that point whose mean Kane energy is 1 eV or more lies 2.76 eV higher.", "Direct absorption that is under 1 per μm, but can still matter in a thick piece, begins at the least direct gap of 2.85 eV.", "Some polarisation reaches 1 per μm at 3.45 eV, and at 3.56 eV all of them do, a spread of 0.11 eV. By axis, it is first reached at 3.56 eV across c and 3.45 eV along c.", "Up to 10 eV, the mean ε₂, smoothed by 0.1 eV, has peaks of 2.9 at 5.3 eV, 4.0 at 6.0 eV and 4.5 at 8.7 eV.", "Sunlight (AM1.5G) offers 3.1 mA/cm² above the band gap of 2.80 eV, of which a film 500 nm thick on a mirror, with no reflection at its front, absorbs 0.7. With only the radiative loss of a perfect absorber with that gap, a film's efficiency would be 1.7%.", "Spin–orbit coupling, which is left out, narrows the least direct gap by 0.14 eV, and may move the onsets by as much. The Abbe number would be lower, with the edge so near to blue light."]}, "run_times": {"this_property": ["HSE06 single point with band energies (6 atoms, 75 k-points, bands at 5 k-points): 18 s on 16 vCPUs (Intel Xeon).", "r²SCAN+rVV10 single point with independent-particle optics (6 atoms, 72 k-points, 36-point k-mesh for the optics, 76 bands, k·p interpolation between the k-points): 33 s on 4 vCPUs (Intel Xeon).", "r²SCAN+rVV10 single point with independent-particle optics (6 atoms, 72 k-points, 1 k-point for the optics, 23 empty bands): 18 s on 4 vCPUs (Intel Xeon).", "Together these used 8.2 vCPU-minutes."]}}